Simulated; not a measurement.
{"formula": "Mg2MnTeO6", "space_group": "R3", "property": "relaxed structure and formation energy", "method": {"name": "r²SCAN+U (U = 1.7 eV on Mn)", "program": "dft", "known_error": "On oxides and halides with a U in our tests, it missed measured formation enthalpies by 0.03 eV per atom and volumes by 1% on average. Its competing phases and elements may have used any of our builds. Put on one zero, their energies agreed within 0.13 meV per atom in nine of ten, but about one magnetic run in fifty ended in another state."}, "notes": ["A learned potential took the relaxation's first steps, and DFT finished it. No distortion of lower symmetry was looked for, except any that an order of spins or orbitals brings, so the crystal may be unstable against one.", "The values with spin–orbit coupling rest on a further run, with no atom moved and the spins started along c. All the others leave it out.", "The hull is built from a list of measured and predicted phases of these elements, in the same method. Most of those were relaxed by a learned potential and then loosely by DFT, which in a few left the potential's cell as it was.", "The energies of the metals with a U, and of O₂, F₂ and Cl₂, each have a shift that is fitted to measured formation enthalpies.", "A label such as Mg1 counts that element's sites, in the structure's order.", "The formation energy is relative to hcp Mg, Mn's fitted energy, trigonal Te and O₂'s fitted energy.", "Our list of phases has no other structure of this formula, so none was compared.", "Its gap is called direct or indirect in the zone of the magnetic cell, which is twice as large as the crystal's primitive cell and folds its bands.", "In our tests on oxides of divalent Mn or Ni, the gap in r²SCAN with a U was mostly too narrow, by up to 1.8 eV.", "r²SCAN+U can choose the wrong magnetic order, or give one to a crystal that really has none."], "structure": {"cell": {"a": 5.207, "c": 14.076}, "sites": [["Mg", "3a", 0, 0, 0], ["Mg", "3a", 0, 0, 0.4908], ["Mn", "3a", 0, 0, 0.212], ["Te", "3a", 0, 0, 0.6951], ["O", "9b", 0.0017, 0.3606, 0.4303], ["O", "9b", 0.01, 0.7178, 0.6059]], "relaxed_in": "r²SCAN+U (U = 1.7 eV on Mn)", "before_relaxation": {"source": "a calculated one from the Alexandria database", "space_group": "R3", "cell": {"a": 5.271, "c": 14.237}, "sites": [["Mg", "3a", 0, 0, 0], ["Mg", "3a", 0, 0, 0.4912], ["Mn", "3a", 0, 0, 0.2118], ["Te", "3a", 0, 0, 0.6957], ["O", "9b", 0.0001, 0.3603, 0.4311], ["O", "9b", 0.0099, 0.7178, 0.6063]]}}, "values": {"formation_energy_eV_per_atom": -2.201, "energy_above_hull_meV_per_atom": 20, "band_gap_eV": 2.09, "gap_is_direct": true, "least_direct_gap_eV": 2.09, "density_g_per_cm3": 4.93, "volume_Å3_per_atom": 11.02, "magnetic_order": "antiferromagnetic", "kind_of_order_is_decided_in_this_method": true, "net_moment_μB_per_formula_unit": 0.0, "formation_energy_with_spin_orbit_eV_per_atom": -2.194, "band_gap_with_spin_orbit_eV": 2.09, "dimensions_of_bonding": 3, "is_polar": true, "nearest_neighbours_Å": {"Te–O": 1.92, "Mg–O": 2.02, "Mn–O": 2.09}, "neighbours": {"Mg1": "6 O (3 at 2.02 and 3 at 2.16 Å) [MgO₆ octahedron, angles 79 to 103°]", "Mg2": "6 O (3 at 2.06 and 3 at 2.21 Å) [MgO₆ octahedron, angles 72 to 104°]", "Mn": "6 O (3 at 2.09 and 3 at 2.33 Å) [MnO₆ octahedron, uneven bonds, angles 77 to 104°]", "Te": "6 O (3 at 1.92 and 3 at 1.95 Å) [TeO₆ octahedron, angles 83 to 97°]", "O1": "1 Te at 1.92 Å, 2 Mg at 2.06 and 2.16 Å and 1 Mn at 2.33 Å", "O2": "1 Te at 1.95 Å, 2 Mg at 2.02 and 2.21 Å and 1 Mn at 2.09 Å"}, "shortest_distances_of_other_pairs_Å": {"Mg–Mn": 2.98, "Mg–Mg": 3.73}, "lowest_mixture_of_other_formulas": [{"formula": "Mg3TeO6", "space_group": "R-3", "share_of_atoms": 0.571, "formation_energy_eV_per_atom": -2.425, "structure_is_from": "the Materials Project"}, {"formula": "Mg2Te3O8", "space_group": "C2/c", "share_of_atoms": 0.186, "formation_energy_eV_per_atom": -1.833, "structure_is_from": "the Materials Project"}, {"formula": "Mn2O3", "space_group": "Pbca", "share_of_atoms": 0.143, "formation_energy_eV_per_atom": -2.018, "structure_is_from": "the Materials Project"}, {"formula": "Mn3O4", "space_group": "I4_1/amd", "share_of_atoms": 0.1, "formation_energy_eV_per_atom": -2.061}], "energy_above_that_mixture_meV_per_atom": 20}, "notes_on_the_results": {"notes": ["Through its 6 O, Mg1 shares a face with 1 Mn, edges with 3 Te, and corners with 6 Mg (Mg–O–Mg 124 to 134°) and 3 Mn. Through its 6 O, Mg2 shares a face with 1 Te, edges with 3 Mn, and corners with 6 Mg (Mg–O–Mg 124 to 134°) and 3 Te. Through its 6 O, Mn shares a face with 1 Mg, edges with 3 Mg, and corners with 3 Mg and 6 Te. Through its 6 O, Te shares a face with 1 Mg, edges with 3 Mg, and corners with 3 Mg and 6 Mn.", "Occupations of the d shells' natural orbitals, out of 1 for each spin, with U = 1.7 eV on Mn: Mn, majority 1.00 × 3, 0.99 × 2 and minority 0.09 × 2, 0.03 × 3."]}, "run_times": {"relaxation_and_ground_state": ["The learned potential PET-OMat, first guess at the structure, which DFT may not use (10 atoms): 7 s on 4 vCPUs (Intel Xeon).", "r²SCAN+U single point, 6 runs (spin-polarised): from 10 s (10 atoms, 4×4×4 k-mesh, light settings) to 37 s (10 atoms, 7×7×7 k-mesh) on 4 vCPUs (AMD EPYC), summing to 2.0 min.", "r²SCAN+U single point, 2 runs (spin-polarised): 14 s (10 atoms, 432 k-points) and 35 s (20 atoms, 216 k-points) on 16 vCPUs (AMD EPYC).", "r²SCAN+U relaxation (10 atoms, 98 k-points, spin-polarised, 6 steps): 12 s on 16 vCPUs (AMD EPYC).", "r²SCAN+U single point with band energies, 3 runs (20 atoms, spin-polarised): from 11 s (32 k-points, bands at 13 k-points) to 65 s (216 k-points, bands at 155 k-points) on 16 vCPUs (AMD EPYC), summing to 1.8 min.", "r²SCAN+U+SOC single point with band energies (20 atoms, 32 k-points, bands at 13 k-points): 91 s on 16 vCPUs (AMD EPYC).", "Together these used 77 vCPU-minutes."]}}